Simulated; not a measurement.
{"formula": "AgV3O8", "space_group": "P-3m1", "property": "electric field gradients and quadrupole couplings", "method": {"name": "r²SCAN", "program": "dft", "known_error": "In our tests on 74 crystals, 83 quadrupole couplings of various elements lay typically 10% from the measured ones, and within 25% four times in five, though small ones can be far off."}, "notes": ["The gradients are for atoms at rest. Vzz is the tensor's principal value of largest size. A coupling is the size of eQVzz/h, for the isotope's tabulated quadrupole moment Q (Stone, IAEA, INDC(NDS)-0833, 2021). A site's number counts its element's sites in the structure's order.", "The remaining notes are on the crystal's structure and ground state.", "r²SCAN puts Cu's and Ag's filled d levels too high, so such a compound's gap is typically 0.8 to 1.5 eV too narrow, and can close."], "caution": "The crystal's structure or ground state is in some doubt; see the notes after the results.", "values": {"sites": {"Ag": {"Vzz_1e21_V_per_m2": -5.25, "asymmetry": 0.0}, "V1": {"Vzz_1e21_V_per_m2": 0.39, "asymmetry": 0.0, "Vzz_axis": "along c", "isotope": "51V", "quadrupole_coupling_size_MHz": 0.487, "highest_NQR_line_MHz": 0.104}, "V2": {"Vzz_1e21_V_per_m2": -2.16, "asymmetry": 0.0, "Vzz_axis": "along c (towards a neighbouring O)", "isotope": "51V", "quadrupole_coupling_size_MHz": 2.71, "highest_NQR_line_MHz": 0.581}, "O1": {"Vzz_1e21_V_per_m2": -0.3, "asymmetry": 0.0, "isotope": "17O", "quadrupole_coupling_size_MHz": 0.187, "highest_NQR_line_MHz": 0.056}, "O2": {"Vzz_1e21_V_per_m2": 3.79, "asymmetry": 0.09, "isotope": "17O", "quadrupole_coupling_size_MHz": 2.35, "highest_NQR_line_MHz": 0.703}}}, "structure": {"cell": {"a": 5.457, "c": 6.312}, "sites": [["Ag", "1a", 0, 0, 0], ["V", "1b", 0, 0, 0.5], ["V", "2d", "1/3", "2/3", 0.2367], ["O", "2d", "1/3", "2/3", 0.9819], ["O", "6i", 0.1581, 0.8419, 0.326]], "relaxed_in": "r²SCAN", "starting_structure": "a calculated one from the Alexandria database"}, "ground_state": {"method": "r²SCAN", "program": "dft", "energy_above_hull_meV_per_atom": 102, "magnetic_order": "none"}, "notes_on_the_results": {"notes": ["By Löwdin's projections, V1's d orbitals hold 3.12 electrons, and dxy + dx²−y² − (dxz + dyz)/2 − dz² is +0.05, with z along the axis of Vzz; V2's d orbitals hold 3.26 electrons, and dxy + dx²−y² − (dxz + dyz)/2 − dz² is −0.24, with z along the axis of Vzz. These counts move charge from anions to cations, so they compare only between sites with like neighbours, and to about 0.03 electron. A positive imbalance makes Vzz more positive, but uneven p orbitals, which aren't counted, often outweigh it.", "The remaining notes are on the crystal's structure and ground state.", "The crystal lies 102 meV per atom above another structure of this formula, one from Alexandria in space group P2_1/m."]}, "run_times": {"this_property": ["r²SCAN single point with electric field gradients (12 atoms, 288 k-points): 10 s on 4 vCPUs (AMD EPYC).", "r²SCAN single point (12 atoms, 288 k-points): 15 s on 4 vCPUs (AMD EPYC).", "Together these used 1.7 vCPU-minutes."]}}